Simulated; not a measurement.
{"formula": "Ca3In2Si3O12", "space_group": "Ia-3d", "property": "lattice thermal conductivity", "of": {"temperature_K": 300}, "method": {"name": "the phonons' Boltzmann equation with three-phonon, four-phonon and isotope scattering, and wave-like tunnelling between branches, on forces from r²SCAN", "program": "The DFT code, phono3py 4.13 and FourPhonon 1.3, with our own scripts for the force constants", "known_error": "Our test against measurement left out runs that failed such a check."}, "notes": ["The crystal is taken as perfectly ordered, and any mixing of its elements on one kind of site, as in a solid solution, would usually lower the conductivity, and greatly if their masses differ widely.", "Wavevectors q are in the reciprocal axes of the conventional cell.", "The remaining notes are on the crystal's structure and ground state.", "The gap in r²SCAN is typically 20 to 30% too narrow, by our tests."], "caution": "Some of these results are doubtful; see the notes after them.", "structure": {"cell": {"a": 12.331}, "sites": [["Ca", "24c", 0.125, 0, 0.25], ["In", "16a", 0, 0, 0], ["Si", "24d", 0.375, 0, 0.25], ["O", "96h", 0.0404, 0.0528, 0.6611]], "relaxed_in": "r²SCAN", "starting_structure": "a calculated one from the Materials Project"}, "values": {"conductivity_W_per_m_K": null}, "ground_state": {"method": "r²SCAN", "program": "dft", "energy_above_hull_meV_per_atom": 0, "magnetic_order": "none"}, "notes_on_the_results": {"notes": ["The conductivity isn't settled, since the mesh of phonons is too coarse for it.", "The solution itself came to 4.51 W/(m K), as a mean over directions. That and the figures below may be far off, and count as no values. The force constants were fitted to the forces in 18 randomly displaced supercells, with Born charges found by perturbation theory with r²SCAN.", "The heat capacity is 2.49 MJ/(m³ K). In displacements as large as classical thermal motion's, the cubic forces are 14% of the harmonic ones. The strongest bonds set that figure, which says little of a loosely held atom. Over all the modes, most of which carry little heat, the phonons' widths are on average 1.3% of their frequencies. Four-phonon collisions make 4% of the scattering of those that carry the heat.", "Half of the heat is carried by phonons below 63 cm⁻¹, and nine tenths below 203, in a spectrum that reaches 985 and whose widest gap runs from 606 to 808. Half is carried by free paths of over 31 nm, in modes that hold 0.59% of the heat capacity. Half is carried by phonons that are faster than 3.7 km/s, and half by those that live longer than 8.0 ps. These medians follow whichever modes still carry the heat, so more scattering can raise them.", "By frequency, in steps of 50 cm⁻¹ from zero, the shares of the heat are 24, 45, 17, 3, 4 and 2%, with 5% above 300. By branch, counted from the lowest at each wavevector, the first 6 carry 25, 23, 14, 6, 1 and 1%, and the other 234 together 31%.", "These are the 8 modes with the largest shares of the heat on this mesh of 125 wavevectors, each with its number of equivalent wavevectors, its frequency, speed and lifetime, and their joint share: branch 1 at q = (1/5, 1/5, 0), ×12, 29 cm⁻¹, 3.7 km/s, 36 ps, 10.4%; branch 2 at q = (1/5, 1/5, 0), ×12, 34 cm⁻¹, 4.3 km/s, 21 ps, 8.4%; branch 3 at q = (1/5, 1/5, 0), ×12, 55 cm⁻¹, 6.9 km/s, 8.0 ps, 8.2%; branch 1 at q = (2/5, 1/5, 1/5), ×24, 51 cm⁻¹, 3.7 km/s, 13 ps, 5.7%; branch 2 at q = (2/5, 1/5, 1/5), ×24, 54 cm⁻¹, 3.9 km/s, 12 ps, 5.7%; branch 13 at q = (3/5, 1/5, 0), ×24, 118 cm⁻¹, 5.3 km/s, 5.0 ps, 3.8%; branch 3 at q = (2/5, 0, 0), ×6, 80 cm⁻¹, 6.8 km/s, 8.2 ps, 3.4%; branch 4 at q = (2/5, 1/5, 1/5), ×24, 92 cm⁻¹, 4.3 km/s, 5.8 ps, 3.3%. The modes nearest Γ also stand for the longer waves that the mesh misses, so their shares, and those of the lowest frequencies, depend on the mesh.", "It would be 3% higher without four-phonon scattering, 11% higher with one isotope of each element, and 1% higher by relaxation times. Tunnelling between modes gives 21% of it, or 0.96 W/(m K), which is left out of the shares of the heat above. Our own correction for the longest sound waves, which phono3py's mesh samples poorly, gives 13% of the conductivity. In grains of 100 nm, whose walls scatter every phonon, it is 3.44 W/(m K), or 76% as much. Of the heat in those grains, tunnelling aside, half is carried below 91 cm⁻¹ and nine tenths below 239, and the lowest three branches carry 50%. Tunnelling isn't calculated again for the mean values without four-phonon scattering, with one isotope of each element and in grains, but is held at 0.96 W/(m K).", "By the fitted force constants, the lowest optical mode at Γ is 96 cm⁻¹, with 58% of its kinetic energy on In, 22% on Ca and 14% on O; and the lowest mode of the waves that double the cell, at N, is 68 cm⁻¹, moving the atoms mostly across the wavevector, with 44% of its kinetic energy on In, 26% on O, 19% on Ca and 11% on Si.", "A separate calculation of its harmonic spectrum, by frozen waves, found no imaginary mode at its own wavevectors."]}, "run_times": {"this_property": ["Drawing of randomly displaced supercells: 5 s on 4 vCPUs (AMD EPYC).", "r²SCAN single point, 22 runs: from 33 s (320 atoms, 1 k-point) to 2.7 min (400 atoms, 2 k-points) on 16 vCPUs (AMD EPYC), summing to 23 min.", "r²SCAN DFPT permittivity and Born charges with their ground state (80 atoms, 3×3×3 k-mesh, further k-points of its own for the field's response): 98 s on 16 vCPUs (AMD EPYC).", "phono3py and FourPhonon, phonon Boltzmann transport with three-phonon scattering and randomly sampled four-phonon processes, after a fit of force constants to given forces (80 atoms, 125 three-phonon q-points): 11 min on 32 vCPUs (Intel Xeon).", "Together these used 12 vCPU-hours."]}}